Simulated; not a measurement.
{"formula": "Ge", "space_group": "P6_3/mmc", "property": "point defect", "of": {"defect": "Al on Ge's site"}, "method": {"name": "HSE06 supercell at one k-point, with the atoms held where r²SCAN left them after a search in PBEsol, and corrected for its size", "program": "VASP 6.6.1, with our DFT code for the band gap and the permittivities, and pydefect 0.10.1 for the correction"}, "notes": ["Only the nearest neighbours are listed, so longer bonds may be left out.", "A shallow level's depth isn't the hybrid's own, since the model takes its mass and permittivity from the study in r²SCAN."], "caution": "Some of these results are doubtful; see the notes after them.", "structure": {"cell": {"a": 3.996, "c": 6.603}, "sites": [["Ge", "4f", "1/3", "2/3", 0.063]], "relaxed_in": "r²SCAN", "starting_structure": "a calculated one from the Materials Project"}, "values": {"host_band_gap_eV": 0.39, "stable_charges": [0, -1], "transition_levels": [{"charges": "0/-1", "above_valence_band_eV": 0.02, "below_conduction_band_eV": 0.37, "kind": "shallow acceptor"}]}, "measured": ["Measured on Ge (diamond, Fd-3m): defect level above the valence band 0.0102 eV (for Al, acceptor).", "Measured on Ge (diamond, Fd-3m): defect level above the valence band 0.0102 eV (for Al, acceptor, substitutional)."], "ground_state": {"method": "r²SCAN", "program": "our DFT code", "energy_above_hull_meV_per_atom": 16, "magnetic_order": "none"}, "notes_on_the_results": {"notes": ["Charges from +1 to −1 were calculated, in a supercell of 48 atoms whose images lie 10.4 Å apart. There, at one mean-value k-point, away from Γ, VASP relaxed six defect structures with PBEsol, and then, with r²SCAN, the best at each charge that the defect held. A relaxation stops, often at its first step in the second functional, once it is predicted to gain under 4 meV more in the first or 8 meV in the second, and that gain is counted. One that runs out of steps may have up to 50 meV left. The size correction (after Kumagai and Oba) uses a static permittivity of 13.9 to 15.6 by axis, from our DFT code's perturbation theory with r²SCAN. That functional gives this crystal a direct gap of only 0.10 eV, so the permittivity is a rough one, from a coarse k-mesh that avoids the points of high symmetry.", "VASP then ran HSE06 on two of the defect's structures and on the perfect cell, with the atoms held. Those are the states that were stable in r²SCAN or might become so, and the hybrid hasn't tested any other charge. The valence-band top is the perfect cell's highest level, moved by r²SCAN's step from its k-point to the true top, and the gap of 0.4 eV is HSE06's by our DFT code.", "As the Fermi level rises through the gap, the defect's charge goes from 0 to −1. (0/−1) is shallow: no deeper state of its hole was found, and a hydrogen-like model with a calculated band mass of 0.28 free-electron masses binds it by roughly 0.018 eV. No positive state was found to be stable in the gap.", "Counting from the valence-band top, the study from r²SCAN's energies, in the same gap, has (0/−1) shallow, about 0.018 eV from the valence-band top by a hydrogen-like model.", "At a charge of −1, it has 4 Ge at 2.45 Å, where Ge had 4 Ge at 2.46 Å.", "In HSE06 some of the charge is in a band at a charge of 0, so that state is left out.", "These further numbers aren't settled. A state at a charge of 0 isn't counted, since some of the charge is in a band. If it is counted, then by HSE06's own states, at 0 and −1, (0/−1) lies 0.19 eV inside the valence band. The energy of so spread a hole depends on the cell. At its one k-point, the perfect crystal's highest filled level lies 0.54 eV below the valence-band top, and the hole gains up to 0.12 eV by exchange with itself.", "The remaining notes are on the crystal's structure and ground state.", "Another structure of this formula, a measured one (COD 9011999) in space group Fd-3m, lies 15 meV per atom below the crystal.", "In r²SCAN, a gap as narrow as this crystal's is often half the real one, or less."]}, "run_times": {"this_property": ["Our DFT code, r²SCAN single point, 2 runs (4 atoms): 5 s (144 k-points) and 12 s (2,890 k-points) on 4 vCPUs (AMD EPYC).", "Our DFT code, HSE06 single point with band energies, 3 runs (4 atoms, 196 k-points): from 17 s (bands at 1 k-point) to 19 s (bands at 3 k-points) on 16 vCPUs (AMD EPYC), summing to 55 s.", "Our DFT code, r²SCAN single point with band energies (4 atoms, 320 k-points, bands at 4 k-points): 4 s on 4 vCPUs (AMD EPYC).", "Our DFT code, r²SCAN DFPT permittivity and Born charges with their ground state (4 atoms, 144 k-points): 2.2 min on 4 vCPUs (AMD EPYC).", "Our DFT code, r²SCAN DFPT Γ-point phonons with their ground state (4 atoms, 144 k-points): 3.0 min on 4 vCPUs (AMD EPYC).", "pydefect, finite-size charge corrections, 6 runs: 2 s each on 4 vCPUs (AMD EPYC), summing to 12 s.", "Its runs, timed or not, include those on the perfect crystal, and the semilocal search for the defect's structures."]}}